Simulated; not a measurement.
{"formula": "Mg3Rh2Zn4", "space_group": "C2/m", "property": "optical response and colour of a metal", "method": {"name": "r²SCAN", "program": "dft", "known_error": "In our tests on 21 metals, its reflectance near 633 nm missed the measured one by 4 percentage points in the median, but by 19 to 28 in copper, TiN and AuAl₂, and in an earlier test by 38 in VN."}, "notes": ["The spectrum is that of independent particles, without local fields or spin–orbit coupling. The free electrons' damping isn't calculated, but taken as 0.1 eV. The transitions between bands are smeared by 0.1 eV, and their lifetimes, which would smooth peaks and dips, are left out.", "A reflectance is a flat surface's at normal incidence, and the colour is that of its mirror reflection in daylight. They and ε are means over polarisations. The film is free-standing and has that mean ε, and the sunlight is AM1.5G. The sphere is far smaller than the wavelength, and a value for a range is a mean over photon energy.", "The lowest plasmon is taken as the first energy at which ε₁ rises through zero with an ε₂ under 2, or under 5 if that zero is sharp. The strongest peak of energy loss can lie far higher. Over 8 eV ε₁ often grazes zero, so the plasmon can be many eV wide, and another zero could have counted. Its energy hasn't been tested against measurement."], "structure": {"cell": {"a": 8.97, "b": 3.872, "c": 8.292, "beta": 111.71}, "sites": [["Mg", "2a", 0, 0, 0], ["Mg", "4i", 0.3212, 0, 0.4287], ["Rh", "4i", 0.3475, 0, 0.7861], ["Zn", "4i", 0.0115, 0, 0.6778], ["Zn", "4i", 0.3304, 0, 0.107]], "relaxed_in": "r²SCAN", "starting_structure": "a calculated one from the Alexandria database"}, "values": {"unscreened_plasma_energy_of_free_electrons_eV": 4.82, "least_unscreened_plasma_energy_over_polarisations_eV": 4.51, "polarisation_of_plasmon_and_onset": "in the direction in which the crystal conducts best", "lowest_plasmon_eV": 14.58, "interband_onset_eV": null, "reflectance_percent": {"450 nm": 51, "550 nm": 50, "633 nm": 54, "650 nm": 54}, "permittivity_at_633_nm": {"ε1": -0.45, "ε2": 17}, "interband_ε2": {"0.5 eV": 49, "0.75 eV": 45, "1 eV": 29, "1.25 eV": 23, "1.5 eV": 21, "2 eV": 17, "3 eV": 16, "5 eV": 7.2}, "plasmonic_quality_−ε1/ε2_at_633_nm": 0.03, "colour_CIELAB": {"L*": 77, "a*": 2, "b*": 0, "C*": 2}, "sunlight_absorbed_by_an_opaque_piece_percent": 41, "daylight_through_a_10_nm_film_percent": 26, "width_of_hyperbolic_range_eV": 0.0, "absorption_of_a_small_sphere_in_water_um2_per_um3": {"400 to 700 nm": 15, "700 to 1350 nm": 6.0}, "mean_interband_ε2_from_800_to_2500_nm": 32}, "ground_state": {"method": "r²SCAN", "program": "dft", "energy_above_hull_meV_per_atom": 63, "magnetic_order": "none"}, "notes_on_the_results": {"notes": ["The free electrons' plasma energy is 4.82 eV (5.3 along b, 4.7 nearly perpendicular to the ab plane and 4.5 at 9° from a). The plasmon is given for light polarised in the direction in which the crystal conducts best. That polarisation's ε₁ first rises through zero at 1.30 eV, but with an ε₂ of 22 that is too damped to count as a plasmon. The lowest zero that is sharp, or has little loss, is the plasmon at 14.58 eV.", "For light polarised in the direction in which the crystal conducts best, the ε₂ of the transitions between bands is already over 1 at 0.3 eV, the lowest energy that is looked at, so no onset is given. A clear window, in which it stays under 1 just above the plasmon, is looked for only where the plasmon lies under 5 eV.", "At 633 nm, by axis, ε is −6.3 + 13i at 45° from c, −1.9 + 20i along b and 6.9 + 18i at 23° from a. Depending on the polarisation, the reflectance runs from 47 to 58%, a contrast of 11 points.", "The absorption of a small sphere of it in water has no strong, clear peak between 0.5 and 5 eV, but rises to 74 μm² per μm³ by 5 eV. The sphere's plasmon needs ε₁ near −3.5 and a small ε₂.", "From 1.30 eV to 3.13 eV, ε₁ is negative for one polarisation and positive for another. But to count as hyperbolic it has to be larger in size than ε₂ in both, and no such range is 0.05 eV wide. Within that stretch it comes nearest at 1.80 eV, where ε is −8.8 + 15i at 40° from c and 7.0 + 16i at 19° from a."]}, "run_times": {"this_property": ["r²SCAN single point with independent-particle optics (9 atoms, 480 k-points, 240-point k-mesh for the optics, 110 bands, k·p interpolation between the k-points): 2.1 min on 4 vCPUs (AMD EPYC)."]}}